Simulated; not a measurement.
{"formula": "AgNiSe2", "space_group": "R-3m", "property": "Bader charges", "method": {"name": "r²SCAN, with Bader's analysis of the density", "program": "our DFT code", "known_error": "In our tests on over 100 crystals, our DFT code's and VASP's mean charges of an element differed by 0.01 e in the median, and by about 0.3 e at most, in perchlorates, where our DFT code's match a calculation with all the electrons."}, "notes": ["A Bader charge is not an oxidation state: in a salt it's usually smaller, and in an alloy it also counts how the atoms share the space.", "Our own script averages the atoms' charges, and gives any maximum of the density on a bond between two like atoms of a non-metal or metalloid to those atoms.", "Electrons between the atoms, as in an electride, count as an atom's unless the density has a maximum there.", "The remaining notes are on the crystal's structure and ground state.", "Without a U, r²SCAN can turn an insulating sulfide or selenide with moments into a metal, as r²SCAN did GaV₄S₈ in our tests, though most such metals had no gap in HSE06 either.", "r²SCAN can give a metal moments that are too large, or that the real one lacks, and can choose the wrong order."], "structure": {"cell": {"a": 3.601, "c": 19.53}, "sites": [["Ag", "3a", 0, 0, 0], ["Ni", "3b", 0, 0, 0.5], ["Se", "6c", 0, 0, 0.2349]], "relaxed_in": "r²SCAN", "starting_structure": "a calculated one from the Alexandria database"}, "values": {"mean_charges_e": {"Ag": 0.41, "Ni": 0.61, "Se": -0.51}, "mean_basin_volumes_Å3": {"Ag": 18.6, "Ni": 10.9, "Se": 21.8}}, "ground_state": {"method": "r²SCAN", "program": "our DFT code", "energy_above_hull_meV_per_atom": 49, "magnetic_order": "ferromagnetic"}, "run_times": {"this_property": ["Our DFT code, r²SCAN single point with Bader charges (4 atoms, 3,200 k-points, spin-polarised): 39 s on 16 vCPUs (Intel Xeon)."]}}